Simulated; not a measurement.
{"material": "amorphous Si₅₇P₂₇Ti₁₆ oxide", "family": "silicate glasses and oxynitrides", "design": {"base": "Si", "second": "P", "second_percent": 27, "third": "Ti", "third_percent": 16, "fourth": null, "fourth_percent": 0, "nitrogen": 0}, "nominal_atomic_percent": {"O": 68.1, "P": 8.61, "Si": 18.18, "Ti": 5.1}, "method": "One cell of this glass, which learned potentials quenched from the melt and DFT then relaxed. One cell's values scatter about the glass's. Springs kept the hot anions from pairing. So fast a quench leaves more disorder than a real glass has, and the composition may really crystallise or unmix. VASP then calculated the cells in r²SCAN+rVV10 at one k-point, without spin. A cell counts as relaxed if no force is over 0.15 eV/Å. A learned potential proposes how the ions follow a strain or a field, and directions in which it slides are pinned. That can leave one cell's modulus a fifth too high. The moduli are Voigt's averages, an upper bound. Neighbours are counted within 1.32 times the cation's usual distance to its three nearest anions, and their means are over the cations. The mean bond length averages each kind of bond's median. The formation energy is from the elements' crystals and molecules, whose runs had their own cutoff and k-meshes, with no correction. The electrons' responses are plain r²SCAN's. The spectrum is of independent electrons on a finer mesh, with the empty bands raised by HSE06's shift. Tauc's line is fitted where α is 30,000 to 200,000 per cm, and no gap is given where it ends well below the cells' lowest transitions. The index is at 633 nm, from ε∞ in a finite field, with that spectrum's dispersion.", "check_against_measurements": {"summary": "Against measurements on dense films and bulk glasses of oxides and oxynitrides, this method's mean error, and its root-mean-square error in a change, were: density 1% low and 5% (45 cases); Young's modulus 18% low and 21% (29 cases); index 1% high and 3% (34 cases); dielectric constant κ 3% low and 37% (76 cases); Tauc gap 13% low and 23% (31 cases, and 1 with no value). Over amorphous materials of all sorts, they were 1% high and 2% for 50 bond lengths, and 1% high and 13% for 53 coordination numbers. No formation energy or thermal conductivity was compared.", "properties": {"density": {"bar": "met", "least_change_taken_as_resolved": "12%"}, "Young's modulus": {"bar": "missed, with an error in a change of 21% (23% among films), against a bar of 11% and 64% for predicting no change", "least_change_taken_as_resolved": "26%"}, "refractive index": {"bar": "missed, with an error in a change of 4.1% among films, against a bar of 3.5% and 19% for predicting no change", "least_change_taken_as_resolved": "7%"}, "dielectric constant κ": {"bar": "missed, with an error in a change of 37% (45% among films), against a bar of 15% and 90% for predicting no change", "least_change_taken_as_resolved": "45%"}, "Tauc gap": {"bar": "missed, with an error in a change of 23%, against a bar of 9% and 39% for predicting no change", "least_change_taken_as_resolved": "26%"}, "mean bond length": {"bar": "missed, with an error in a change of 2.7% among films, against a bar of 2% and 22% for predicting no change", "least_change_taken_as_resolved": "4%"}, "mean coordination number": {"bar": "missed, with an error in a change of 13% (15% among films), against a bar of 10% and 69% for predicting no change", "least_change_taken_as_resolved": "17%"}}}, "atoms_in_the_cell": {"O": 66, "P": 8, "Si": 18, "Ti": 5}, "density_g_per_cm3": 2.401, "youngs_modulus_gpa": 57.854, "mean_coordination": 4.226, "mean_bond_length_angstrom": 1.658, "formation_energy_ev_per_atom": -2.807, "bulk_modulus_gpa": 31.637, "shear_modulus_gpa": 24.202, "failures": [], "structure_from_the_learned_potential": {"cubic_cell_side_angstrom": 11.208, "positions_angstrom": {"O": [[8.987, 10.671, 7.992], [8.113, 3.061, 3.033], [2.845, 9.283, 0.666], [0.873, 0.795, 8.279], [4.618, 8.788, 7.606], [10.931, 10.463, 6.46], [4.625, 3.28, 7.338], [6.04, 7.173, 9.215], [11.036, 3.349, 8.36], [6.304, 6.548, 3.148], [4.942, 10.358, 1.991], [3.383, 0.816, 7.33], [8.158, 3.895, 5.676], [6.317, 7.574, 0.798], [11.122, 6.672, 6.316], [9.687, 5.025, 9.595], [8.908, 7.349, 10.151], [1.002, 5.918, 2.429], [9.953, 1.47, 4.204], [7.643, 2.37, 0.426], [8.73, 6.046, 6.913], [4.314, 7.835, 2.393], [6.731, 0.534, 7.377], [8.66, 6.714, 4.574], [2.724, 9.783, 3.264], [6.711, 8.411, 5.013], [7.512, 5.262, 10.765], [8.445, 9.132, 3.269], [4.17, 0.647, 4.036], [6.528, 5.826, 5.689], [8.687, 2.808, 9.203], [1.774, 4.185, 4.269], [0.63, 7.804, 10.974], [1.571, 0.526, 4.778], [6.937, 9.562, 8.714], [2.917, 7.147, 10.265], [2.101, 2.569, 6.33], [6.071, 1.513, 2.293], [6.898, 4.542, 7.762], [1.493, 3.351, 1.769], [11.069, 1.273, 1.778], [10.859, 3.562, 5.66], [6.153, 2.559, 9.4], [7.651, 0.459, 9.783], [2.396, 9.862, 6.446], [8.546, 10.407, 5.555], [2.477, 7.414, 7.04], [1.742, 4.965, 6.779], [1.66, 1.436, 11.06], [4.993, 4.805, 9.589], [2.385, 0.932, 2.26], [10.397, 8.076, 2.119], [2.618, 2.879, 8.914], [8.573, 0.617, 2.146], [9.629, 5.711, 0.769], [10.555, 4.097, 3.139], [6.533, 10.857, 4.042], [0.893, 6.515, 8.791], [10.435, 8.327, 4.633], [4.923, 5.683, 1.174], [1.101, 5.474, 11.06], [10.722, 2.866, 10.676], [4.743, 9.163, 10.181], [2.423, 9.295, 9.023], [10.588, 10.331, 3.143], [9.288, 8.482, 6.857]], "P": [[9.557, 10.006, 6.684], [1.404, 6.69, 10.228], [7.46, 10.986, 8.384], [10.003, 8.917, 3.304], [8.897, 5.972, 10.621], [7.643, 5.033, 6.505], [10.052, 3.502, 9.485], [5.474, 6.929, 1.871]], "Si": [[3.259, 2.411, 7.506], [1.222, 3.817, 5.756], [10.046, 0.658, 2.821], [0.929, 4.347, 2.902], [9.661, 7.183, 5.862], [3.687, 9.342, 2.056], [5.408, 0.286, 3.074], [7.613, 1.951, 2.006], [5.614, 3.785, 8.503], [2.645, 0.187, 3.66], [7.514, 2.072, 10.08], [7.51, 9.728, 4.497], [5.598, 8.673, 8.887], [1.344, 1.781, 1.379], [2.992, 8.868, 7.518], [7.048, 6.888, 4.559], [1.24, 6.413, 7.177], [3.18, 8.826, 10.371]], "Ti": [[5.85, 6.035, 10.616], [1.068, 2.099, 9.459], [9.519, 3.238, 4.357], [11.18, 6.626, 1.166], [1.691, 0.304, 6.638]]}}, "structure_relaxed_by_dft": {"cubic_cell_side_angstrom": 11.231, "positions_angstrom": {"O": [[8.988, 10.681, 8.004], [8.145, 3.06, 3.033], [2.839, 9.297, 0.674], [0.892, 0.805, 8.309], [4.621, 8.802, 7.643], [10.94, 10.489, 6.483], [4.636, 3.281, 7.356], [6.07, 7.192, 9.25], [11.07, 3.346, 8.397], [6.317, 6.58, 3.145], [4.939, 10.389, 1.992], [3.385, 0.817, 7.338], [8.179, 3.896, 5.695], [6.334, 7.599, 0.794], [11.143, 6.697, 6.332], [9.71, 5.017, 9.618], [8.933, 7.349, 10.125], [0.998, 5.916, 2.426], [9.982, 1.472, 4.218], [7.672, 2.367, 0.424], [8.746, 6.056, 6.914], [4.331, 7.86, 2.38], [6.751, 0.537, 7.393], [8.683, 6.73, 4.574], [2.729, 9.8, 3.279], [6.737, 8.429, 5.024], [7.534, 5.271, 10.769], [8.471, 9.155, 3.275], [4.176, 0.65, 4.037], [6.553, 5.827, 5.684], [8.736, 2.794, 9.232], [1.765, 4.193, 4.281], [0.601, 7.8, 10.996], [1.586, 0.532, 4.8], [6.931, 9.598, 8.739], [2.895, 7.166, 10.286], [2.102, 2.586, 6.351], [6.091, 1.517, 2.296], [6.92, 4.557, 7.766], [1.502, 3.346, 1.781], [11.087, 1.279, 1.782], [10.876, 3.567, 5.676], [6.194, 2.582, 9.41], [7.671, 0.459, 9.796], [2.399, 9.886, 6.467], [8.568, 10.428, 5.561], [2.466, 7.438, 7.076], [1.73, 4.98, 6.801], [1.665, 1.435, 11.085], [5.01, 4.823, 9.59], [2.373, 0.923, 2.273], [10.422, 8.091, 2.134], [2.63, 2.884, 8.933], [8.593, 0.613, 2.155], [9.647, 5.737, 0.747], [10.574, 4.09, 3.143], [6.549, 10.876, 4.035], [0.883, 6.53, 8.817], [10.453, 8.352, 4.639], [4.942, 5.708, 1.17], [1.106, 5.474, 11.072], [10.748, 2.888, 10.726], [4.743, 9.165, 10.219], [2.424, 9.326, 9.048], [10.611, 10.353, 3.147], [9.302, 8.505, 6.864]], "P": [[9.568, 10.029, 6.696], [1.389, 6.697, 10.251], [7.469, 11.01, 8.402], [10.025, 8.942, 3.312], [8.916, 5.982, 10.615], [7.663, 5.042, 6.509], [10.089, 3.501, 9.522], [5.491, 6.955, 1.866]], "Si": [[3.266, 2.414, 7.517], [1.217, 3.829, 5.773], [10.068, 0.66, 2.829], [0.926, 4.343, 2.907], [9.68, 7.2, 5.872], [3.69, 9.363, 2.061], [5.419, 0.29, 3.076], [7.635, 1.948, 2.007], [5.638, 3.797, 8.508], [2.65, 0.182, 3.673], [7.544, 2.073, 10.099], [7.526, 9.751, 4.502], [5.607, 8.69, 8.925], [1.342, 1.778, 1.385], [2.995, 8.891, 7.544], [7.065, 6.904, 4.557], [1.231, 6.431, 7.202], [3.174, 8.843, 10.399]], "Ti": [[5.864, 6.035, 10.631], [1.086, 2.106, 9.489], [9.535, 3.236, 4.367], [11.188, 6.641, 1.181], [1.689, 0.302, 6.656]]}}, "run_times": ["melt and quench on the learned potential PET-MAD-S 1.6 (with VASP's single points, to correct its pressure), 6 runs (97 to 104 atoms): 4,003 to 10,750 s each on 4 vCPUs (AMD EPYC, Intel Xeon).", "r²SCAN+rVV10 relaxation in VASP, 6 runs (97 to 104 atoms): 229 to 1,303 s each on 16 vCPUs (AMD EPYC, Intel Xeon).", "r²SCAN response to a field in VASP, 4 runs (97 to 104 atoms): 1,793 to 2,028 s each on 16 vCPUs (AMD EPYC).", "r²SCAN+rVV10 force constants in VASP, 4 runs (97 to 104 atoms): 531 to 813 s each on 16 vCPUs (AMD EPYC, Intel Xeon).", "r²SCAN+rVV10 elastic constants in VASP, 6 runs (97 to 104 atoms): 764 to 2,145 s each on 16 vCPUs (AMD EPYC, Intel Xeon).", "HSE06 levels in VASP, 4 runs (97 to 104 atoms): 189 to 265 s each on 16 vCPUs (AMD EPYC).", "r²SCAN optical spectrum in VASP, 4 runs (97 to 104 atoms): 701 to 993 s each on 16 vCPUs (AMD EPYC).", "r²SCAN response to a field in VASP (again, by damped steps, as the Born charges had missed their sum rule), 3 runs (97 to 104 atoms): 1,329 to 1,448 s each on 16 vCPUs (Intel Xeon)."]}